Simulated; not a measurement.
{"formula": "La2IrAg", "space_group": "P2_1/m", "property": "barrier to an atom's migration", "of": {"atom": "La", "mechanism": "interstitial", "path": "the easiest"}, "method": {"name": "r²SCAN in a supercell, on paths from nudged elastic bands in the learned potential PET-MAD", "program": "The DFT code, with UPET 0.3.1 and ASE 3.30 for the paths", "known_error": ""}, "notes": ["The barrier is the least energy, above the lowest form of one isolated interstitial, at which the hops that were found join into an endless path. The energy to make the interstitial, its binding to other defects, and zero-point motion are left out.", "The supercell has 64 atoms and repeats every 12.3 Å, with the crystal's lattice held. The interstitial is neutral, since the crystal is a metal.", "The potential's own figures and the hops' lengths come from structures that the learned potential PET-MAD relaxed and DFT didn't. The potential was trained on r²SCAN.", "The search follows a limited number of forms and hops, and can miss a lower path.", "Fixed settings of the search for hops, unless a run says otherwise: BFGS relaxes the defect's forms to 0.015 eV/Å or for 150 steps, whichever comes first. Each hop is first relaxed halfway along, in up to 5 of the roomiest ways past the atoms in between. Only hops that may bear on a barrier, and a few more, get a band, by one of those ways. Another way gets one only if its middle lies below that band's top, so a lower way can be missed. A band starts with 5 to 9 images between its ends, and has springs of 1 eV/Å² and the improved tangent. FIRE moves it to 0.3 eV/Å or for 25 steps, and then, with its top image climbing and looser limits for the others, to 0.04 eV/Å or for 80 steps. A band that passes a resting place is split there. A top image that hasn't settled is then moved on its own, by BFGS. A hop is given up if its ends relax to other places, if over 0.12 eV/Å is left on its top image, or if an atom jumps over 2.2 Å between images. In a larger cell BFGS relaxes each form and saddle to 0.01 eV/Å or for 110 steps, with a saddle kept from moving along its unstable mode, or along its band if none is found. It counts as lost there if its fastest atom's distance to one of its 4 nearest neighbours changes by over 0.3 Å. Any band still running 120 minutes into the search is stopped, and so is any relaxation at 180 minutes.", "Fixed settings of the denser bands in PET-MAD: up to 12 hops that still have no saddle, and may decide the easiest path or the barrier that was asked for, get such bands from two starts, and keep the lower. Those have 7 to 35 images between their ends, whatever number the run has set, and springs of 5 eV/Å². FIRE moves them whole for up to 250 steps, and only then do their top images climb, by BFGS. They are given up 220 minutes into the search, and in this potential the search's other two limits on time are 180 minutes longer than usual.", "Fixed settings of DFT's correction of a hop: it takes up to 10 quasi-Newton steps, which start from the potential's force constants and move no atom over 0.2 Å. They end once the next is predicted to change the energy by under 0.02 eV, or 0.06 after the last that is allowed, and that change is added. A saddle whose first forces reach 0.15 eV/Å (rms) is also tested by a step off it, if any step is left.", "The values leave out spin–orbit coupling."], "caution": "Some of these results are doubtful; see the notes after them.", "values": {"barrier_eV": 0.49, "path_crosses_the_crystal": "along b", "hops_calculated_in_DFT": [{"between": "two like interstitial sites", "length_Å": 3.03, "saddle_above_the_lowest_form_eV": 0.49}, {"between": "two like interstitial sites", "atoms_move_by_Å": [2.86, 2.66], "saddle_above_the_lowest_form_eV": 0.78}, {"between": "two like interstitial sites", "atoms_move_by_Å": [2.66, 2.55], "saddle_above_the_lowest_form_eV": 0.78}], "neighbours_of_the_moving_atom": {"at_the_limiting_saddle": "2 Ag at 2.91 Å and 2 La at 2.95 Å", "nearest_other_atom_there": "Ir at 3.69 Å", "nearest_Ag_there_had_they_not_moved": "2.52 Å"}, "by_the_learned_potential_alone": {"barrier_without_size_correction_eV": 0.75, "energies_along_the_limiting_hop_without_size_correction_eV": [0.0, 0.16, 0.46, 0.75, 0.52, 0.2, 0.03], "limiting_hop_bows_by_Å": 0.0}}, "structure": {"cell": {"a": 6.168, "b": 4.476, "c": 8.37, "beta": 111.3}, "sites": [["La", "2e", 0.2174, 0.25, 0.1577], ["La", "2e", 0.2463, 0.25, 0.726], ["Ir", "2e", 0.6978, 0.25, 0.0427], ["Ag", "2e", 0.6538, 0.25, 0.5355]], "relaxed_in": "r²SCAN", "starting_structure": "a guess, made by putting other elements into another crystal's structure, and relaxing or resizing it with learned potentials"}, "ground_state": {"method": "r²SCAN", "program": "dft", "energy_above_hull_meV_per_atom": 0, "magnetic_order": "none"}, "notes_on_the_results": {"notes": ["As the potential relaxes it in this supercell, without DFT, the interstitial is at (0.02, 0.75, 0.63), with 1 Ir at 2.71 Å, 3 Ag at 3.00 to 3.09 Å and 4 La at 3.08 to 3.17 Å.", "The barrier isn't corrected for the strain between the defect and its periodic copies, which is often worth 0.1 eV. The potential's correction, from a cell of 320 atoms (19.5 Å), wasn't applied, since the potential misses r²SCAN's energy for a form or saddle here by over 0.2 eV. With the larger cell's energies, the potential's own barrier would go from 0.75 to 0.81 eV. No elastic band was run there, and its forms and saddles were only relaxed again, so one of them may have turned into another.", "On the potential's interstitial and saddle, r²SCAN found forces of 0.10 eV/Å (rms). Relaxing them in r²SCAN moved atoms by up to 0.15 Å. That took 1 step for the interstitial and 2 steps for the saddle.", "Of 18 candidate hops, the potential has a finished band for 15. The search dropped 1 of the 18 beforehand, for lying over about 5 eV halfway or for sliding to another resting place. With no correction for the cell's size, it has the limiting hop's top at 0.75 eV. The lowest hops that this calculation left to the potential are one in which 2 atoms move together, by 5.54 and 5.07 Å, with its top at 1.04 eV by a path that bows 2.4 Å; one in which 2 atoms move together, by 5.54 and 2.65 Å, at 1.04 eV by a path that bows 2.3 Å; one in which 2 atoms move together, by 5.62 and 2.55 Å, at 1.37 eV by a path that bows 2.4 Å. Those with no finished band include one in which 2 atoms move, by 5.59 and 5.15 Å, whose roughly relaxed middle lies at 0.99 eV (though its saddle is probably over 1.03).", "No barrier is given for all three directions, since in the learned potential PET-MAD the extra La takes a site of Ir and pushes that atom out, which would then move on in its place.", "To the potential this lattice is stretched, with a mean tension of 1.0 GPa, which can shift its own values.", "In the supercell the potential has 0.75 eV for the saddle that limits its own easiest path, and on the same structures, with no atom moved, a second potential, PET-OMat, has 0.68 eV.", "The remaining notes are on the crystal's structure and ground state.", "Learned potentials relaxed some other structures of this formula and put them higher, and DFT didn't calculate them, so one may still be lower."]}, "run_times": {"this_property": ["The learned potential PET-MAD, relaxations and nudged elastic bands for an interstitial's hops, then single points of the smaller cell in PET-OMat (65 atoms, at least 15 paths, minima and saddles relaxed again with 321 atoms): 1.9 h on 16 vCPUs (AMD EPYC).", "The learned potential PET-MAD, finite-difference Hessian to precondition DFT's steps, 4 runs (65 atoms): 32 to 62 s each on 4 vCPUs, summing to 3.4 min.", "r²SCAN single point, 11 runs (65 atoms, 36 k-points): 2.9 to 7.3 min each on 16 vCPUs (Intel Xeon), summing to 49 min.", "Together these used 44 vCPU-hours."]}}